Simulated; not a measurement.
{"formula": "Ca7SiN6", "space_group": "Pbcn", "property": "band gap", "method": {"name": "HSE06, without phonons or spin–orbit coupling, but for the values that name the coupling", "program": "dft", "known_error": "In our tests on 150 semiconductors to which it gave 1 to 4 eV, HSE06 missed the measured gap by 0.3 eV on average, and was up to about 1 eV too narrow in ionic ones."}, "structure": {"cell": {"a": 10.728, "b": 6.132, "c": 12.922}, "sites": [["Ca", "4c", 0, 0.059, 0.25], ["Ca", "8d", 0.0389, 0.2355, 0.5212], ["Ca", "8d", 0.2047, 0.3888, 0.1212], ["Ca", "8d", 0.2269, 0.3555, 0.8745], ["Si", "4c", 0, 0.5684, 0.25], ["N", "8d", 0.0455, 0.4009, 0.3548], ["N", "8d", 0.1262, 0.2624, 0.7095], ["N", "8d", 0.1667, 0.0924, 0.997]], "relaxed_in": "r²SCAN", "starting_structure": "a calculated one from the Materials Project"}, "values": {"band_gap_eV": 2.88, "gap_type": "direct", "valence_top_at": "Γ", "conduction_bottom_at": "Γ", "least_direct_gap_eV": 2.88, "band_gap_with_spin_orbit_eV": 2.88}, "ground_state": {"method": "r²SCAN", "program": "dft", "energy_above_hull_meV_per_atom": 0, "band_gap_eV": 2.35, "magnetic_order": "none"}, "notes_on_the_results": {"notes": ["Spin–orbit coupling doesn't change the gap in r²SCAN on this structure, and so is taken not to change HSE06's."]}, "run_times": {"this_property": ["HSE06 single point with band energies (56 atoms, 8 k-points, bands at 4 k-points): 49 s on 32 vCPUs (AMD EPYC).", "r²SCAN+SOC single point with band energies (56 atoms, 12 k-points, with a search for the band edges over many further k-points): 57 s on 16 vCPUs (AMD EPYC).", "Together these used 41 vCPU-minutes.", "Of these, the runs added for a study of the band edges with spin–orbit coupling (methods run: r²SCAN+SOC) used 15 vCPU-minutes.", "A calculation may also rest on runs that weren't added for it."]}}